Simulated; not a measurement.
{"formula": "CsK2HgF6", "space_group": "P2_1/c", "property": "refractive index and optical absorption", "method": {"name": "r²SCAN by independent particles, moved to HSE06's gap, without excitons, local fields, phonons or spin–orbit coupling", "program": "dft", "known_error": "We have no test on magnets, and in our tests on 54 other crystals with direct gaps over 1.2 eV, it missed the refractive index measured below the gap by 3% on average."}, "notes": ["The onsets share the error of HSE06's gap. We have no test on such magnets, and in our tests on 44 magnetic insulators of 3d metals HSE06 missed the measured gap by 0.7 eV on average.", "The remaining notes are on the crystal's structure and ground state.", "r²SCAN can choose the wrong magnetic order, or give one to a crystal that really has none."], "caution": "Some of these results are doubtful; see the notes after them.", "values": {"refractive_index_at_long_wavelengths": 1.6, "electronic_permittivity": 2.54, "refractive_index_at_589_nm": 1.69, "refractive_index_at_589_nm_by_polarisation": {"at 54° from c": 1.62, "along b": 1.69, "at 21° from a": 1.77}, "birefringence_at_long_wavelengths": 0.1, "birefringence_at_589_nm": 0.146, "abbe_number": null, "onset_of_direct_absorption_at_1_per_μm_eV": 1.66, "onset_above_band_gap_eV": 0.0, "onset_of_direct_absorption_at_10_per_μm_eV": 2.23, "direct_absorption_at_589_nm_per_μm": 0, "efficiency_of_an_ideal_solar_cell_0.5_μm_thick_by_direct_absorption_percent": 14.0}, "structure": {"cell": {"a": 6.42, "b": 6.976, "c": 10.796, "beta": 123.05}, "sites": [["Cs", "2a", 0, 0, 0], ["K", "4e", 0.2058, 0.0343, 0.7263], ["Hg", "2d", 0.5, 0, 0.5], ["F", "4e", 0.2055, 0.1499, 0.4839], ["F", "4e", 0.1956, 0.7415, 0.8656], ["F", "4e", 0.4409, 0.1272, 0.3059]], "relaxed_in": "r²SCAN", "starting_structure": "a calculated one from the Alexandria database"}, "ground_state": {"method": "r²SCAN", "program": "dft", "energy_above_hull_meV_per_atom": 31, "magnetic_order": "antiferromagnetic"}, "notes_on_the_results": {"notes": ["Every transition is moved up by 1.18 eV, which makes the least direct gap 1.66 eV, as in HSE06. That is also its band gap.", "The transition across r²SCAN's least direct gap is forbidden or nearly so: its Kane energy 2|p|²/m is under 0.01 eV. The first transition at that point whose mean Kane energy is 1 eV or more lies 3.05 eV higher.", "Some polarisation reaches 1 per μm at 1.66 eV, and at 1.85 eV all of them do, a spread of 0.19 eV. The first polarisation lies along b and the last perpendicular to the ab plane, 90° apart. In between, the strongest absorption falls back to 0.05 per μm, at 1.76 eV.", "Up to 9 eV, the mean ε₂, smoothed by 0.1 eV, has 5 peaks, of which the lowest in energy and the most prominent are 0.37 at 1.8 eV, 1.9 at 4.0 eV, 5.5 at 4.7 eV and 0.89 at 7.6 eV.", "The mean index rises by 0.2611 from 656 to 486 nm, for an Abbe number of 2.7, which doesn't count, since the crystal absorbs at or near those wavelengths.", "Sunlight (AM1.5G) offers 23.8 mA/cm² above the band gap of 1.66 eV, of which a film 500 nm thick on a mirror, with no reflection at its front, absorbs 11.4. With only the radiative loss of a perfect absorber with that gap, a film's efficiency would be 14.0%. That is as uncertain as the absorption near the edge.", "The shift exceeds the gap that it corrects, so the strength of the absorption near the edge is uncertain. Where that absorption is strong, the index is uncertain too, even at long wavelengths. In a magnet one shift for all transitions is crude, and those within an ion's own shell, which colour many such crystals, are missing. If p, d or f levels of Hg form a band edge, spin–orbit coupling mixes them, which can brighten a weak or forbidden transition, though not one that parity forbids, and can shrink the spread between polarisations.", "The remaining notes are on the crystal's structure and ground state.", "In r²SCAN, a gap as narrow as this crystal's is often half the real one, or less."]}, "run_times": {"this_property": ["HSE06 single point with band energies (40 atoms, 12 k-points, bands at 7 k-points, spin-polarised): 2.5 min on 32 vCPUs (Intel Xeon).", "r²SCAN single point with independent-particle optics (40 atoms, 48 k-points, 12-point k-mesh for the optics, 333 bands, k·p interpolation between the k-points, spin-polarised): 3.2 min on 16 vCPUs (Intel Xeon).", "r²SCAN single point with independent-particle optics (40 atoms, 48 k-points, 1 k-point for the optics, 48 empty bands, spin-polarised): 31 s on 16 vCPUs (AMD EPYC).", "Together these used 2.3 vCPU-hours."]}}